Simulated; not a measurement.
{"material": "ZrSeS on WS₂", "family": "stacked monolayers of transition-metal dichalcogenides", "design": {"first": "WS2", "second": "ZrSeS"}, "what": "The band offsets of one monolayer on another. The barrier for an electron is the second sheet's conduction edge less the first's, and for a hole the first's valence edge less the second's. Where a sheet's two faces are of different elements, the one named last faces the other sheet. A polar sheet's free structure may be given either way up. No sheet's stability was tested. Structures are Cartesian, in Å.", "method": "Each free sheet is relaxed in r²SCAN+rVV10 within its structure type, after a rough relaxation in PBEsol. Its band edges against the vacuum are HSE06's, with r²SCAN's shift by spin–orbit coupling. A slightly strained common cell, relaxed in r²SCAN+rVV10, adds the dipole that joining makes. It stands for a twisted or incommensurate stack, on which the spacing and binding depend. The sheets' mixing of states and screening of each other are left out, as are excitons, and an alloy is one ordered cell. All is in VASP, without spin polarisation.", "check_against_measurements": {"summary": "Five measured barriers for electrons, all between dichalcogenides of Mo, W or Pt, were missed by 0.07 eV on average, and the difference between two that share a sheet by 0.13 eV, against 0.29 for predicting no change. Three are differences of excitons' energies that neglect their binding, so are probably too small (Baranowski 2017, Catanzaro 2023, Zhao 2024), one is converted from a valence offset (Li 2021, with Goryca 2019's gaps), and the only one from tunnelling spectra was missed by 0.26 eV (Zhang 2025). No polar sheet, no sheet of Zr, Hf or Pd, and no gap or binding energy was checked.", "properties": {"barrier for electrons": {"bar": "missed, with only five measured junctions and four independent changes, where it asks for six of each (their error in a change was 0.13 eV, against 0.29 for predicting none)", "least_change_taken_as_resolved": "0.3 eV"}}, "failed": {"barrier for holes": "an error in a change of 1.12 eV, against a bar of 0.35 and 1.07 for predicting no change, mostly through three doubtful measurements among nine"}}, "first": {"name": "WS2", "formula": "WS2", "structure_type": "trigonal prisms, like MoS₂", "edges_against_the_facing_vacuum_eV": {"r2SCAN": {"valence": -5.894, "conduction": -3.929}, "HSE06": {"valence": -6.093, "conduction": -3.777}, "HSE06_with_spin_orbit_shift": {"valence": -5.878, "conduction": -3.834}}, "edges_in_this_cell's_zone": ["K", "K"], "gap_eV": 2.044, "least_direct_gap_eV": 2.044, "vacuum_rise_from_far_to_facing_side_eV": -0.0, "before_relaxing": {"symbols": ["S", "W", "S"], "cell": [[3.1702, 0.0, 0.0], [-1.5851, 2.745474, 0.0], [0.0, 0.0, 17.166287]], "positions": [[0.0, 1.830316, 7.0], [0.0, 0.0, 8.583144], [0.0, 1.830316, 10.166287]]}, "relaxed": {"symbols": ["S", "W", "S"], "cell": [[3.173337, 0.0, 0.0], [-1.586668, 2.74819, 0.0], [0.0, 0.0, 17.126216]], "positions": [[-0.0, 1.832127, 7.0], [-0.0, 0.0, 8.563108], [-0.0, 1.832127, 10.126216]]}}, "second": {"name": "ZrSeS", "formula": "ZrSeS", "structure_type": "octahedra, like CdI₂", "edges_against_the_facing_vacuum_eV": {"r2SCAN": {"valence": -6.17, "conduction": -5.092}, "HSE06": {"valence": -6.421, "conduction": -4.932}, "HSE06_with_spin_orbit_shift": {"valence": -6.305, "conduction": -4.929}}, "edges_in_this_cell's_zone": ["Γ", "M"], "gap_eV": 1.376, "least_direct_gap_eV": 1.981, "vacuum_rise_from_far_to_facing_side_eV": -0.084, "before_relaxing": {"symbols": ["S", "Zr", "Se"], "cell": [[3.6751, 0.0, 0.0], [-1.83755, 3.18273, 0.0], [0.0, 0.0, 17.151943]], "positions": [[-0.0, 2.12182, 7.0], [0.0, 0.0, 8.450097], [1.83755, 1.06091, 10.151943]]}, "relaxed": {"symbols": ["S", "Zr", "Se"], "cell": [[3.73564, 0.0, 0.0], [-1.86782, 3.235159, 0.0], [0.0, 0.0, 17.006284]], "positions": [[-0.0, 2.156773, 7.0], [-0.0, 0.0, 8.38677], [1.86782, 1.078386, 10.006284]]}}, "alignment": "type II, with electrons in ZrSeS and holes in WS₂, 1.02 eV apart", "barriers_from_first_into_second_eV": {"electron": -1.026, "hole": 0.358}, "stack": {"principal_strains": [[0.0098, 0.0098], [-0.0095, -0.0095]], "spacing_A": 3.355, "rigid_binding_meV_per_A2": 15.65, "rise_of_second_sheet_by_the_dipole_eV": 0.069, "before_relaxing": {"symbols": ["S", "W", "S", "S", "W", "S", "S", "W", "S", "S", "W", "S", "S", "Zr", "Se", "S", "Zr", "Se", "S", "Zr", "Se"], "cell": [[6.408794, 0.0, 0.0], [-3.204397, 5.550178, 0.0], [0.0, 0.0, 23.5345]], "positions": [[-0.0, 1.85006, 7.0], [0.0, 0.0, 8.563108], [-0.0, 1.85006, 10.126216], [-1.602199, 4.625149, 7.0], [-1.602198, 2.775089, 8.563108], [-1.602199, 4.625149, 10.126216], [3.204397, 1.85006, 7.0], [3.204397, 0.0, 8.563108], [3.204397, 1.85006, 10.126216], [1.602199, 4.625149, 7.0], [1.602199, 2.775089, 8.563108], [1.602199, 4.625149, 10.126216], [2.446265, 0.17, 13.528216], [3.514397, 2.020059, 14.914986], [1.378133, 2.02006, 16.5345], [-0.758132, 2.020059, 13.528216], [0.31, 3.870119, 14.914986], [-1.826264, 3.870119, 16.5345], [2.446265, 3.870118, 13.528216], [0.31, 0.17, 14.914986], [4.58253, 0.17, 16.5345]]}, "relaxed": {"symbols": ["S", "W", "S", "S", "W", "S", "S", "W", "S", "S", "W", "S", "S", "Zr", "Se", "S", "Zr", "Se", "S", "Zr", "Se"], "cell": [[6.408794, 0.0, 0.0], [-3.204397, 5.550178, 0.0], [0.0, 0.0, 23.498305]], "positions": [[0.000369, 1.849774, 7.0], [-0.00034, -0.000946, 8.553659], [0.004117, 1.849198, 10.100025], [-1.602803, 4.624372, 7.000766], [-1.602226, 2.774029, 8.554192], [-1.604047, 4.622082, 10.107745], [3.204277, 1.849941, 7.000761], [3.202337, 0.000499, 8.554504], [3.204773, 1.850462, 10.109228], [1.601164, 4.625661, 7.000301], [1.603291, 2.775943, 8.553691], [1.598366, 4.628224, 10.104067], [2.447284, 0.169494, 13.457728], [3.514954, 2.020641, 14.864208], [1.37877, 2.020453, 16.497299], [-0.761208, 2.021039, 13.464353], [0.310115, 3.871089, 14.863841], [-1.82539, 3.871673, 16.498305], [2.448775, 3.868182, 13.459785], [0.310724, 0.16995, 14.862982], [4.583083, 0.169787, 16.497727]]}}, "run_times": ["r²SCAN+rVV10 relaxation of a free sheet in VASP, on 10×10 k-points (3 atoms): 177 s on 16 vCPUs (AMD EPYC).", "r²SCAN and HSE06 bands of a free sheet in VASP, on 18×18 k-points (3 atoms): 328 s on 16 vCPUs (AMD EPYC).", "r²SCAN bands of a free sheet with spin–orbit coupling in VASP, on 36×36 k-points (3 atoms): 400 s on 16 vCPUs (AMD EPYC).", "r²SCAN+rVV10 relaxation of a free sheet in VASP, on 9×9 k-points (3 atoms): 398 s on 16 vCPUs (AMD EPYC).", "r²SCAN and HSE06 bands of a free sheet in VASP, on 12×12 k-points (3 atoms): 125 s on 16 vCPUs (Intel Xeon).", "r²SCAN bands of a free sheet with spin–orbit coupling in VASP, on 24×24 k-points (3 atoms): 272 s on 16 vCPUs (AMD EPYC).", "r²SCAN+rVV10 search for the stack's spacing in VASP, on 4×4 k-points (21 atoms): 526 s on 16 vCPUs (AMD EPYC).", "r²SCAN+rVV10 relaxation of the stack in VASP, on 4×4 k-points (21 atoms): 835 s on 16 vCPUs (Intel Xeon).", "r²SCAN+rVV10 energy and dipole of the stack in VASP, on 4×4 k-points (21 atoms): 180 s on 16 vCPUs (Intel Xeon).", "r²SCAN+rVV10 energy and dipole of the stack's lower sheet in VASP, on 4×4 k-points (12 atoms): 157 s on 16 vCPUs (AMD EPYC).", "r²SCAN+rVV10 energy and dipole of the stack's upper sheet in VASP, on 4×4 k-points (9 atoms): 176 s on 16 vCPUs (AMD EPYC)."]}